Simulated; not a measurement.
{"formula": "LaNi4Zn", "space_group": "P-6m2", "property": "plasma frequency and Fermi velocity", "method": {"name": "r²SCAN", "program": "The DFT code and BoltzTraP2 26.3.1", "known_error": "In our tests on 28 metals, its plasma frequencies missed the measured ones by 13% in the median and were mostly too high, most of all in the magnets Fe and FeSn, at 1.7 and 2.6 times the measured."}, "notes": ["BoltzTraP2 interpolated the bands from 189 irreducible k-points. The sums over the Fermi surface are at 300 K, without spin–orbit coupling. The plasma frequency is Drude's, unscreened. All electrons are taken to have one mean free path λ, which isn't calculated. Correlations that make electrons heavier are left out."], "values": {"plasma_frequency_eV": 3.15, "rms_fermi_velocity_1e5_m_per_s": 2.96, "resistivity_times_mean_free_path_1e-16_ohm_m2": 15.8, "lowest_plasma_frequency_eV": 2.85, "highest_plasma_frequency_eV": 3.69, "resistivity_times_mean_free_path_along_best_axis_1e-16_ohm_m2": 12.5, "resistivity_times_mean_free_path_along_worst_axis_1e-16_ohm_m2": 18.2}, "structure": {"cell": {"a": 5.075, "c": 3.91}, "sites": [["La", "1a", 0, 0, 0], ["Ni", "1c", "1/3", "2/3", 0], ["Ni", "3k", 0.497, 0.503, 0.5], ["Zn", "1e", "2/3", "1/3", 0]], "relaxed_in": "r²SCAN", "starting_structure": "a calculated one from the Materials Project"}, "ground_state": {"method": "r²SCAN", "program": "dft", "energy_above_hull_meV_per_atom": 18, "magnetic_order": "none"}, "notes_on_the_results": {"notes": ["The plasma frequency is 2.85 eV in the ab plane and 3.69 along c, with a root mean square of 3.15. On their own k-mesh, these sums have 0.63 states per eV and atom at the Fermi level.", "The resistivity times λ is 18.2 × 10⁻¹⁶ Ω m² in the ab plane and 12.5 along c, with a harmonic mean of 15.8.", "The remaining notes are on the crystal's structure and ground state.", "The crystal lies 18 meV per atom above another structure of this formula, one built by analogy with a form of LaNi₄Al, in space group Cmmm."]}, "run_times": {"this_property": ["r²SCAN single point with band energies, 3 runs (6 atoms, 640 k-points): from 15 s (bands at 84 k-points) to 31 s (bands at 320 k-points) on 4 vCPUs (AMD EPYC), summing to 68 s.", "BoltzTraP2, band interpolation and Boltzmann transport, 2 runs (6 atoms, 9 bands): 5 s (84 irreducible k-points) and 5 s (189 irreducible k-points) on 4 vCPUs (AMD EPYC).", "Together these used 5.2 vCPU-minutes."]}}